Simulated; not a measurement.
{"formula": "NH4AgBr3", "space_group": "P-4m2", "property": "Bader charges", "method": {"name": "r²SCAN, with Bader's analysis of the density", "program": "our DFT code", "known_error": "In our tests on over 100 crystals, our DFT code's and VASP's mean charges of an element differed by 0.01 e in the median, and by about 0.3 e at most, in perchlorates, where our DFT code's match a calculation with all the electrons."}, "notes": ["A Bader charge is not an oxidation state: in a salt it's usually smaller, and in an alloy it also counts how the atoms share the space.", "Our own script averages the atoms' charges, and gives any maximum of the density on a bond between two like atoms of a non-metal or metalloid to those atoms.", "Electrons between the atoms, as in an electride, count as an atom's unless the density has a maximum there."], "caution": "The crystal's structure or ground state is in some doubt; see the notes after the results.", "structure": {"cell": {"a": 5.377, "c": 5.312}, "sites": [["Ag", "1a", 0, 0, 0], ["N", "1c", 0.5, 0.5, 0.5], ["H", "4k", 0.3444, 0.5, 0.3878], ["Br", "1d", 0, 0, 0.5], ["Br", "2g", 0, 0.5, 0.0227]], "relaxed_in": "r²SCAN", "starting_structure": "a calculated one from the Alexandria database"}, "values": {"mean_charges_e": {"Ag": 0.66, "N": -1.13, "H": 0.49, "Br": -0.5}, "mean_basin_volumes_Å3": {"Ag": 16.9, "N": 16.6, "H": 3.4, "Br": 35.5}}, "ground_state": {"method": "r²SCAN", "program": "our DFT code", "energy_above_hull_meV_per_atom": 0, "magnetic_order": "none"}, "notes_on_the_results": {"notes": ["The remaining notes are on the crystal's structure and ground state.", "In our runs, under 1% of the halogen-rich crystals that began from a measured structure were metals without moments. So the real crystal may distort, split its valences or take moments, and have a gap, though HSE06 seldom opened one in such a metal's own structure."]}, "run_times": {"this_property": ["Our DFT code, r²SCAN single point with Bader charges (9 atoms, 588 k-points): 24 s on 4 vCPUs (Intel Xeon)."]}}